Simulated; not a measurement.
{"formula": "ZrCoAs2", "space_group": "P4/nmm", "property": "altermagnetism and spin splitting", "method": {"name": "r²SCAN", "program": "dft", "known_error": "Its classing of a given order agreed with a second analysis for all 137 antiferromagnets in our tests, so it is as sure as the calculated order and structure."}, "notes": ["The remaining notes are on the crystal's structure and ground state.", "r²SCAN puts the magnetic metals Cr, Fe and Co too low in energy beside many of their compounds, so one that has been made can seem unstable, most of all where that element is among its competing phases.", "r²SCAN can give a metal moments that are too large, or that the real one lacks, and can choose the wrong order."], "caution": "The crystal's structure or ground state is in some doubt; see the notes after the results.", "values": {"is_altermagnet": false, "largest_spin_moment_within_a_sphere_μB": 1.01}, "structure": {"origin_choice": 2, "cell": {"a": 3.837, "c": 8.839}, "sites": [["Zr", "2c", 0.25, 0.25, 0.2572], ["Co", "2a", 0.75, 0.25, 0], ["As", "2b", 0.75, 0.25, 0.5], ["As", "2c", 0.25, 0.25, 0.8493]], "relaxed_in": "r²SCAN", "starting_structure": "a calculated one from the Alexandria database"}, "ground_state": {"method": "r²SCAN", "program": "dft", "energy_above_hull_meV_per_atom": 53, "magnetic_order": "antiferromagnetic", "kind_of_order_is_decided_in_this_method": false}, "notes_on_the_results": {"notes": ["In the calculated order, spins are parallel out to 8.58 Å, and opposed in all of the Co–Co pairs at 8.84 Å and in all at 9.25 Å. The real crystal's pattern can be another.", "It isn't an altermagnet, since a translation takes one spin's atoms to the other's, which makes the two spins' bands the same at every k-point. None of the orders that were searched is one.", "The remaining notes are on the crystal's structure and ground state.", "The magnetic order is undecided, since the lowest states are too close to rank with confidence."]}}